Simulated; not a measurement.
{"formula": "La2Ni4CuGe3", "space_group": "P-4m2", "property": "orbital make-up of the electronic states", "method": {"name": "r²SCAN, with Löwdin's projections of the states", "program": "our DFT code", "known_error": "In our tests on 61 crystals, our DFT code and VASP agreed within 0.05 eV on a centre and 1 point on a share nine times in ten, but another choice of orbitals often changes a share by 10 to 60% of itself, and typically moves a centre by 0.1 eV, or by 0.3 for an early metal's d and 0.7 for a metal's p."}, "notes": ["Our DFT code projects the states on free atoms' orbitals, made orthogonal by Löwdin's method, and our own script averages over energy, so counts and shares are approximate.", "A shell's centre is the mean energy of the middle 80% of its filled states, over all its element's atoms, and its marks are the means around their 10% and 90% points. Its count includes its share of the bonds, so a formally empty shell has one too.", "Energies are from the Fermi level, and states are counted down to −12 eV, or −17 for La 5d, Ge 4s and Ge 4p. A shell may have gaps between its marks, so its centre is a mean and needn't be a level. Weight in a distant band can pull a mark far out, and the centre too.", "Densities of states are of both spins, and are converged to about 5%, except beside narrow peaks and in dips. Those at the Fermi level are averaged over about 0.1 eV, so beside a steep edge they take in its tail.", "The rest of the states lies in shells that aren't named, such as most elements' outer s, or in no orbital, as between the atoms. Most metals' empty p shells aren't projected on, so their neighbours' counts and shares take in part of that weight.", "The d shell of La is wide enough to take in part of the neighbours' states, so its weight in the filled states and at the Fermi level can be too high.", "The f shell of La is empty in the free atom, so its count is mixed in from other states, and its weight in the filled states and at the Fermi level depends much on the projection."], "values": {"filled_shells": {"La 5d": {"electrons_per_atom": 2.3, "centre_eV": -2.72, "lower_mark_eV": -7.7, "upper_mark_eV": -0.3}, "La 4f": {"electrons_per_atom": 0.2, "centre_eV": -1.85, "lower_mark_eV": -4.7, "upper_mark_eV": -0.3}, "Ni 3d": {"electrons_per_atom": 8.9, "centre_eV": -1.84, "lower_mark_eV": -3.2, "upper_mark_eV": -0.8}, "Cu 3d": {"electrons_per_atom": 9.7, "centre_eV": -2.92, "lower_mark_eV": -3.7, "upper_mark_eV": -1.4}, "Ge 4s": {"electrons_per_atom": 1.4, "centre_eV": -8.91, "lower_mark_eV": -9.9, "upper_mark_eV": -5.1}, "Ge 4p": {"electrons_per_atom": 3.1, "centre_eV": -3.08, "lower_mark_eV": -5.7, "upper_mark_eV": -0.6}}, "states_at_the_fermi_level_per_eV_per_atom": 0.67, "mean_states_per_eV_per_atom_in_ranges_from_the_fermi_level": {"−1.5 to 0 eV": 1.19, "−0.3 to 0 eV": 0.77, "0 to 0.3 eV": 0.58, "0 to 1.5 eV": 0.47}, "shares_at_the_fermi_level_percent": {"Ni 3d": 41, "Ge 4p": 23, "La 5d": 20, "Cu 3d": 3, "La 4f": 3, "Ge 4s": 2, "the rest": 8}, "states_at_the_fermi_level_per_eV_per_atom_of_its_element": {"La 5d": 0.68, "La 4f": 0.084, "Ni 3d": 0.69, "Cu 3d": 0.17, "Ge 4s": 0.043, "Ge 4p": 0.51}}, "structure": {"cell": {"a": 4.185, "c": 9.608}, "sites": [["La", "2g", 0, 0.5, 0.2534], ["Ni", "1a", 0, 0, 0], ["Ni", "1b", 0.5, 0.5, 0], ["Ni", "2g", 0, 0.5, 0.6251], ["Cu", "1c", 0.5, 0.5, 0.5], ["Ge", "1d", 0, 0, 0.5], ["Ge", "2g", 0, 0.5, 0.8753]], "relaxed_in": "r²SCAN", "starting_structure": "a calculated one from the Alexandria database"}, "ground_state": {"method": "r²SCAN", "program": "our DFT code", "energy_above_hull_meV_per_atom": 3, "magnetic_order": "none"}, "notes_on_the_results": {"notes": ["Within 1.5 eV of the Fermi level the density of states, per eV and atom and averaged over about 0.1 eV, is highest (3.08) at the lower end of that range. Within 1.5 eV of the Fermi level it is lowest (0.32) at the upper end of that range."]}, "run_times": {"this_property": ["Our DFT code, r²SCAN single point with density of states (10 atoms, 324 k-points, 1,792-point k-mesh for the density of states): 42 s on 16 vCPUs (AMD EPYC)."]}}